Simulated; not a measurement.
{"formula": "Ba2ZnO3", "space_group": "C2/c", "property": "point defect", "of": {"defect": "interstitial H"}, "method": {"name": "HSE06 supercell at one k-point, with the atoms held where r²SCAN left them after a search in PBEsol, and corrected for its size", "program": "VASP 6.6.1, with our DFT code for the band gap and the permittivities, and pydefect 0.10.1 for the correction", "known_error": "Hydrogen's levels were 0.09 eV from measured ones on average in eight semiconductors, though in wide gaps it came out deep where a shallow state is also seen."}, "notes": ["Charges from +1 to −1 were calculated, in a supercell of 72 atoms whose images lie 10.5 Å apart. There, at one mean-value k-point, away from Γ, VASP relaxed eleven defect structures with PBEsol, and then, with r²SCAN, the best at each charge that the defect held. A relaxation stops, often at its first step in the second functional, once it is predicted to gain under 4 meV more in the first or 8 meV in the second, and that gain is counted. One that runs out of steps may have up to 50 meV left. The size correction (after Kumagai and Oba) uses a static permittivity of 17 to 22 by axis.", "Only its likeliest places were calculated, so a lower one may have been missed. Only the nearest neighbours are listed, so longer bonds may be left out.", "The remaining notes are on the crystal's structure and ground state.", "The gap in r²SCAN is typically 20 to 30% too narrow, by our tests."], "caution": "Some of these results are doubtful; see the notes after them.", "structure": {"cell": {"a": 5.849, "b": 11.374, "c": 12.585, "beta": 93.29}, "sites": [["Ba", "8f", 0.2336, 0.2051, 0.3474], ["Ba", "8f", 0.2409, 0.1037, 0.925], ["Zn", "8f", 0.2294, 0.4983, 0.8362], ["O", "4e", 0, 0.003, 0.25], ["O", "4e", 0, 0.4063, 0.25], ["O", "8f", 0.1818, 0.3297, 0.8669], ["O", "8f", 0.2271, 0.0985, 0.5352]], "relaxed_in": "r²SCAN", "starting_structure": "a measured one from the Crystallography Open Database"}, "values": {"host_band_gap_eV": 4.41, "stable_charges": [1, -1], "transition_levels": [{"charges": "+1/-1", "above_valence_band_eV": 2.92, "below_conduction_band_eV": 1.48}]}, "ground_state": {"method": "r²SCAN", "program": "our DFT code", "energy_above_hull_meV_per_atom": 0, "magnetic_order": "none"}, "notes_on_the_results": {"notes": ["VASP then ran HSE06 on four of the defect's structures and on the perfect cell, with the atoms held. Those are the states that were stable in r²SCAN or might become so, and the hybrid hasn't tested any other charge. The valence-band top is the perfect cell's highest level, moved by r²SCAN's step from its k-point to the true top, and the gap of 4.4 eV is HSE06's by our DFT code.", "As the Fermi level rises through the gap, the defect's charge goes from +1 to −1. (+1/−1) lies 2.92 eV above the valence-band top and 1.48 eV below the conduction-band bottom. It takes more than one electron at once (negative U), and there the charge 0 lies 0.75 eV higher.", "Counting from the valence-band top, the study from r²SCAN's energies, in the same gap, has (+1/−1) at 2.87 eV.", "At a charge of +1, it has 1 O at 0.97 Å. At a charge of −1, it has 3 O at 2.44 to 2.72 Å, 4 Ba at 2.47 to 2.56 Å and 2 Zn at 2.72 Å.", "HSE06 often makes so wide a gap too narrow, by a few tenths of an eV or, in the widest, by over 2 eV, so levels may lie further from one edge or both than is given, and one just inside the true gap may be missed."]}, "run_times": {"this_property": ["Our DFT code, r²SCAN single point (24 atoms, 24 k-points): 13 s on 4 vCPUs (AMD EPYC).", "Our DFT code, HSE06 single point with band energies (24 atoms, 20 k-points, bands at 1 k-point): 2.6 min on 16 vCPUs (AMD EPYC).", "Our DFT code, r²SCAN single point with band energies (24 atoms, 50 k-points, bands at 4 k-points): 10 s on 16 vCPUs (AMD EPYC).", "Our DFT code, r²SCAN DFPT Γ-point phonons, permittivity and Born charges with their ground state (24 atoms, 24 k-points, further k-points of its own for the field's response): 72 s on 16 vCPUs (AMD EPYC).", "pydefect, finite-size charge corrections, 17 runs: 2 to 3 s each on 4 vCPUs, summing to 36 s.", "Its runs, timed or not, include those on the perfect crystal, and the semilocal search for the defect's structures."]}}